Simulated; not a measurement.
{"formula": "Y2NS", "space_group": "P6_3/mmc", "property": "electric field gradients and quadrupole couplings", "method": {"name": "r²SCAN", "program": "dft", "known_error": "In our tests on 74 crystals, 83 quadrupole couplings of various elements lay typically 10% from the measured ones, and within 25% four times in five, though small ones can be far off."}, "notes": ["The gradients are for atoms at rest. Vzz is the tensor's principal value of largest size. A coupling is the size of eQVzz/h, for the isotope's tabulated quadrupole moment Q (Stone, IAEA, INDC(NDS)-0833, 2021)."], "caution": "Some of these results are doubtful; see the notes after them.", "values": {"sites": {"Y": {"Vzz_1e21_V_per_m2": -0.4, "asymmetry": 0.0}, "N": {"Vzz_1e21_V_per_m2": 0.25, "asymmetry": 0.0, "Vzz_axis": "along c", "isotope": "14N", "quadrupole_coupling_size_MHz": 0.126, "highest_NQR_line_MHz": 0.095}, "S": {"Vzz_1e21_V_per_m2": 2.74, "asymmetry": 0.0, "isotope": "33S", "quadrupole_coupling_size_MHz": 4.6, "highest_NQR_line_MHz": 2.3}}}, "structure": {"cell": {"a": 3.608, "c": 12.674}, "sites": [["Y", "4f", "1/3", "2/3", 0.6028], ["N", "2a", 0, 0, 0], ["S", "2c", "1/3", "2/3", 0.25]], "relaxed_in": "r²SCAN", "starting_structure": "a calculated one from the Open Quantum Materials Database"}, "ground_state": {"method": "r²SCAN", "program": "dft", "energy_above_hull_meV_per_atom": 28, "magnetic_order": "none"}, "notes_on_the_results": {"notes": ["By Löwdin's projections, N's p orbital along the axis of Vzz holds 1.42 electrons, and the two across it 1.41 each on average. These counts move charge from anions to cations, so they compare only between sites with like neighbours, and to about 0.03 electron. In our tests an imbalance of under 0.2 electron followed the gradient poorly.", "At Y and S, a coarser mesh of k-points may change the gradient by up to a quarter, or by 0.04 × 10²¹ V/m² where it is small.", "The remaining notes are on the crystal's structure and ground state.", "Another structure of this formula, one from Alexandria in space group R-3m, lies 19 meV per atom below the crystal."]}, "run_times": {"this_property": ["r²SCAN single point with electric field gradients (8 atoms, 3,703 k-points): 7 s on 16 vCPUs (AMD EPYC).", "r²SCAN single point with electric field gradients (8 atoms, 1,500 k-points): 11 s on 4 vCPUs (AMD EPYC).", "r²SCAN single point (8 atoms, 784 k-points): 10 s on 4 vCPUs (AMD EPYC).", "Together these used 3.3 vCPU-minutes."]}}